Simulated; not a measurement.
{"fragment": "Cl2", "formula": "Cl2", "face": "θ-CuAl₂(001)", "about": "Part of a network of reactions for the thermal atomic layer deposition of CuAl2 on itself. The slab was cut from the crystal at rev-vdW-DF2's lattice (a = 6.044, c = 4.870 Å), and is 7.1 Å thick, with its lowest 55% of atoms held and Al outermost. In rev-vdW-DF2 it had the lowest surface energy of 29 endings of 9 low-index faces that aren't polar, each in its smallest cell, at chemical potentials midway between those of the film's equilibria with its two neighbouring solids. In rev-vdW-DF2's tests of this slab with Cl, CO and an adatom, a finer k-mesh than the energies' moved an energy of adsorption by up to 0.07 eV (5.8%), a wider cell (where the site was the same) by 0.02 eV (1.8%), and more held layers by 0.10 eV (8.0%), where the percentages are of those energies' mean size. The film is taken to be this form of the crystal, though it may grow in another, or be amorphous.", "method": "Plane-wave PAW DFT. rev-vdW-DF2 made the structures and vibrations, from starts that learned potentials proposed, and r²SCAN+rVV10, optB88-vdW and RPBE are single points on those structures. optB88-vdW is close kin to rev-vdW-DF2, so their agreement shows little, and RPBE has no dispersion, so it binds large fragments too weakly. A star marks what is adsorbed. Each fragment is alone in its cell on a clean face, where a film that grows is crowded and rough. Energies are electronic, with no zero-point energy unless they say so. The slab is Al64Cu24, with its lowest 48 atoms held, in a cell of 1.46 nm² by 22.5 Å, with a dipole correction. Its k-mesh is 3×3 for structures and 3×3 for energies, which are extrapolated from a Gaussian smearing of 0.2 eV. Each energy had a search for lower electronic states. rev-vdW-DF2's also tested for a magnet, and the other methods have spin only where it found one. Free molecules and solids were relaxed in rev-vdW-DF2 too, in cells and meshes of their own, and each method has one cutoff for them and the slab. Atoms count as bonded within 1.22 times the sum of their covalent radii plus 0.1 Å, and hollows of different stacking aren't told apart. Wavenumbers are with the slab held still, so by the reduced mass the stretch of a bond to one of its atoms is too low, by up to about half where that atom is much the lighter.", "search": "The learned potential PET-MAD relaxed 40 starts, which were made by docking it at random sites. Another learned potential relaxed 48 more starts. DFT relaxed 2 of the proposed structures.", "known_errors": ["Against 9 binding energies of H, O and small molecules on Ru, Rh and Ir, derived from measurements, the mean absolute error was 0.33 eV (29% of the mean size) in rev-vdW-DF2, 0.49 (43%) in r²SCAN+rVV10, 0.33 (29%) in optB88-vdW and 0.29 (25%) in RPBE. In rev-vdW-DF2, all of them were too strong. RPBE's error is mostly that of NH₃ and two alkanes, which it binds too weakly or not at all. In rev-vdW-DF2, 7 differences between them of over 0.2 eV (0.61 on average) were 25% off, and 100% had the right sign. So rev-vdW-DF2 missed our pass mark (0.2 eV and 25%, with differences under 50% off and 85% right in sign). Trends between faces are barely tested. No measured case had a halogen, a precursor or a large ligand, or was on Mo or a compound.", "A random 75 early fragments were searched again, about three times as hard and from another seed. In rev-vdW-DF2 that found a state over 0.1 eV lower (3% of a mean formation energy) in 6 of them, by at most 0.8 eV. The larger ones among them had had about 50 to 65 starts on PET-MAD, where later ones have 112."], "first_starts_that_became_something_else_on_PET-MAD": {"2 Cl*": 40}, "outcome": "No minimum was found in which it stays whole. In rev-vdW-DF2 the lowest of its starts relaxed to 2 Cl*.", "run_times": ["a search for a fragment's poses with the learned potential PET-MAD (90 atoms): 136 s on 16 vCPUs (AMD EPYC).", "relaxations with a learned potential, and not DFT (90 atoms): 6 s on one shared H100.", "rev-vdW-DF2 relaxation of a slab, 3 runs (88 to 90 atoms): 45 to 117 s each on 16 vCPUs (AMD EPYC).", "rev-vdW-DF2 single point on a slab, with a search for lower electronic states, 2 runs (88 atoms): 23 to 221 s each on 16 vCPUs (AMD EPYC).", "r²SCAN+rVV10 single point on a slab, with a search for lower electronic states (88 atoms): 96 s on 16 vCPUs (AMD EPYC).", "optB88-vdW single point on a slab, with a search for lower electronic states (88 atoms): 29 s on 16 vCPUs (AMD EPYC).", "RPBE single point on a slab, with a search for lower electronic states (88 atoms): 28 s on 16 vCPUs (AMD EPYC)."]}